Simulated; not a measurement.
{"formula": "Cu2GaCrO4", "space_group": "P-3m1", "property": "electronic permittivity and Born charges", "method": {"name": "HSE06 perturbation theory, with the ions held, on the structure from r²SCAN+U (U = 1 eV on Cr), in its magnetic order and averaged over that order's domains", "program": "dft", "known_error": "In our tests of HSE06 on 15 magnetic insulators, beside four in which it gave no value or didn't finish, the electronic permittivity was typically 6% from the measured one, and no crystal's mean error was much over 10%, except in two compounds of Eu, whose values were 20 and 51% too high."}, "notes": ["The indices and the reflectance, at normal incidence, hold well below the gap and above the vibrations, and the polarisability is by Clausius and Mossotti's relation. A single permittivity is a mean over directions, and the single index and the reflectance follow from the mean electronic permittivity. The principal indices are listed lowest first, and the birefringence is their spread.", "Tensors have x along a and y in the plane of a and b, and a Born tensor is that of the atom at its site's listed position, with a row for each direction of the field. An element's sites are numbered in the structure's order.", "The structure's stability wasn't tested in HSE06.", "The remaining notes are on the crystal's structure and ground state.", "In our tests on oxides, the gap in r²SCAN with a U missed measured ones by 0.5 eV on average, and was about as often too wide as too narrow.", "r²SCAN+U can choose the wrong magnetic order, or give one to a crystal that really has none."], "caution": "Some of these results are doubtful; see the notes after them.", "structure": {"cell": {"a": 2.969, "c": 11.415}, "sites": [["Cu", "2d", "1/3", "2/3", 0.2505], ["Ga", "1a", 0, 0, 0], ["Cr", "1b", 0, 0, 0.5], ["O", "2d", "1/3", "2/3", 0.0883], ["O", "2d", "1/3", "2/3", 0.4112]], "relaxed_in": "r²SCAN+U (U = 1 eV on Cr)", "starting_structure": "a calculated one from the Open Quantum Materials Database"}, "values": {"electronic_permittivity": 5.2, "refractive_index": 2.28, "principal_refractive_indices": [2.104, 2.364, 2.364], "birefringence": 0.26, "reflectance_below_the_gap": 0.152, "electronic_polarisability_Å3_per_formula_unit": 12.1, "electronic_permittivity_tensor": [[5.59, 0, 0], [0, 5.59, 0], [0, 0, 4.43]], "born_charges_e": [{"site": "Cu", "mean": 0.94, "tensor": [[0.64, 0, 0], [0, 0.64, 0], [0, 0, 1.54]]}, {"site": "Ga", "mean": 3.28, "tensor": [[3.44, 0, 0], [0, 3.44, 0], [0, 0, 2.96]]}, {"site": "Cr", "mean": 3.06, "tensor": [[3.63, 0, 0], [0, 3.63, 0], [0, 0, 1.91]]}, {"site": "O1", "mean": -2.14, "tensor": [[-2.05, 0, 0], [0, -2.05, 0], [0, 0, -2.31]]}, {"site": "O2", "mean": -1.97, "tensor": [[-2.12, 0, 0], [0, -2.12, 0], [0, 0, -1.66]]}]}, "ground_state": {"method": "r²SCAN+U", "program": "dft", "energy_above_hull_meV_per_atom": 0, "magnetic_order": "antiferromagnetic"}, "notes_on_the_results": {"notes": ["Those differ slightly, which adds to the error of any difference between the runs, and can by itself fail a check.", "The field's k-mesh was a little too coarse. So HSE06's response is corrected by half of the change that PBEsol+U shows from that mesh to a converged one, since HSE06's electronic permittivity changed by about that share in our tests. Uncorrected, the mean electronic permittivity is 5.12.", "The remaining notes are on the crystal's structure and ground state.", "In its magnetic order, a distortion shifts atoms by up to 0.01 Å, which is averaged out in the structure that is given."]}, "run_times": {"this_property": ["HSE06 single point (32 atoms, 12 k-points, spin-polarised): 48 s on 16 vCPUs (AMD EPYC).", "HSE06 DFPT permittivity and Born charges with their ground state (32 atoms, 12 k-points, spin-polarised): 77 min on 32 vCPUs (Intel Xeon).", "PBEsol+U single point (32 atoms, 35 k-points, spin-polarised): 23 s on 4 vCPUs (AMD EPYC).", "PBEsol+U single point (32 atoms, 120 k-points, spin-polarised): 22 s on 16 vCPUs (AMD EPYC).", "PBEsol+U single point with band energies, 2 runs (32 atoms, 120 k-points, spin-polarised): 42 s (bands at 53 k-points) and 54 s (bands at 74 k-points) on 16 vCPUs (AMD EPYC).", "PBEsol+U DFPT permittivity and Born charges with their ground state (32 atoms, 12 k-points, spin-polarised): 3.4 min on 16 vCPUs (AMD EPYC).", "PBEsol+U DFPT permittivity and Born charges with their ground state (32 atoms, 64 k-points, further k-points of its own for the field's response, spin-polarised): 4.7 min on 16 vCPUs (AMD EPYC).", "Together these used 44 vCPU-hours."]}}